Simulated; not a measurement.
{"formula": "Li2Mg6Pd", "space_group": "P-3m1", "property": "relaxed structure and formation energy", "method": {"name": "r²SCAN", "program": "dft", "known_error": "On alloys and other crystals with few anions or none in our tests, it missed measured formation enthalpies by 0.05 eV per atom and volumes by 1.5% on average. Its competing phases and elements may have used any of our builds. Put on one zero, their energies agreed within 0.13 meV per atom in nine of ten, but about one magnetic run in fifty ended in another state."}, "notes": ["A learned potential took the relaxation's first steps, and DFT finished it. No distortion of lower symmetry was looked for, except any that an order of spins or orbitals brings, so the crystal may be unstable against one.", "The hull is built from a list of measured and predicted phases of these elements, in the same method. Most of those were relaxed by a learned potential and then loosely by DFT, which in a few left the potential's cell as it was.", "In our tests the cohesive energies of 22 transition metals missed by 0.4 eV per atom on average, and a compound carries its elements' errors in proportion.", "The states at the Fermi level are averaged over about 0.1 eV.", "A label such as Mg1 counts that element's sites, in the structure's order.", "The formation energy is relative to bcc Li, hcp Mg and fcc Pd (ferromagnetic in r²SCAN, unlike the real metal; the moments lower that metal by about 10 meV per Pd atom).", "Our list of phases has no other structure of this formula, so none was compared."], "structure": {"cell": {"a": 4.755, "c": 8.86}, "sites": [["Li", "2d", "1/3", "2/3", 0.2172], ["Mg", "2c", 0, 0, 0.3069], ["Mg", "2d", "1/3", "2/3", 0.5516], ["Mg", "2d", "1/3", "2/3", 0.9059], ["Pd", "1a", 0, 0, 0]], "relaxed_in": "r²SCAN", "before_relaxation": {"source": "a calculated one from the Alexandria database", "space_group": "P-3m1", "cell": {"a": 4.773, "c": 8.907}, "sites": [["Li", "2d", "1/3", "2/3", 0.2154], ["Mg", "2c", 0, 0, 0.3072], ["Mg", "2d", "1/3", "2/3", 0.5511], ["Mg", "2d", "1/3", "2/3", 0.9071], ["Pd", "1a", 0, 0, 0]]}}, "values": {"formation_energy_eV_per_atom": -0.206, "energy_above_hull_meV_per_atom": 20, "cohesive_energy_eV_per_atom": 2.15, "band_gap_eV": 0.0, "states_at_fermi_level_per_eV_per_atom": 0.32, "unenhanced_sommerfeld_coefficient_mJ_per_K2_per_mol_of_atoms": 0.75, "density_g_per_cm3": 2.55, "volume_Å3_per_atom": 19.27, "magnetic_order": "none", "dimensions_of_bonding": 3, "is_polar": false, "nearest_neighbours_Å": {"Mg–Pd": 2.72, "Li–Mg": 2.76, "Mg–Mg": 2.89}, "neighbours": {"Li": "11 Mg (8 at 2.76 to 2.96 and 3 at 3.43 Å) and 3 Pd at 3.35 Å", "Mg1": "1 Pd at 2.72 Å, 3 Li at 2.86 Å and 10 Mg at 3.02 to 3.50 Å", "Mg2": "10 Mg at 2.89 to 3.50 Å and 4 Li (1 at 2.96 and 3 at 3.43 Å)", "Mg3": "4 Li (1 at 2.76 and 3 at 2.95 Å), 3 Pd at 2.87 Å and 7 Mg (1 at 3.14, 3 at 3.21 and 3 at 3.33 Å)", "Pd": "8 Mg (2 at 2.72 and 6 at 2.87 Å) [cube]"}, "lowest_mixture_of_other_formulas": [{"formula": "LiMg2", "space_group": "I4/mmm", "share_of_atoms": 0.456, "formation_energy_eV_per_atom": -0.056, "structure_is_from": "the Materials Project"}, {"formula": "LiMg3Pd", "space_group": "Cmcm", "share_of_atoms": 0.351, "formation_energy_eV_per_atom": -0.37, "structure_is_by_analogy": true}, {"formula": "Mg26Pd7", "space_group": "Fm-3", "share_of_atoms": 0.193, "formation_energy_eV_per_atom": -0.366, "structure_is_by_analogy": true}], "energy_above_that_mixture_meV_per_atom": 20}, "notes_on_the_results": {"notes": ["The relaxed crystal is itself among the listed phases, one from Alexandria.", "No moments survive from a start with parallel spins."]}, "run_times": {"relaxation_and_ground_state": ["The learned potential PET-MAD, first guess at the structure, which DFT may not use (9 atoms): 15 s on 4 vCPUs (AMD EPYC).", "r²SCAN single point, 4 runs (9 atoms): from 6 s (243 k-points, light settings) to 14 s (576 k-points) on 4 vCPUs (Intel Xeon), summing to 37 s.", "r²SCAN relaxation (9 atoms, 243 k-points, 4 steps): 9 s on 16 vCPUs (Intel Xeon).", "r²SCAN single point with band energies (9 atoms, 320 k-points, bands at 161 k-points): 8 s on 16 vCPUs (Intel Xeon).", "Together these used 8.0 vCPU-minutes."]}}